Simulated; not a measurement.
{"formula": "Li2NpPuBr8", "space_group": "P-1", "property": "effective masses", "method": {"name": "r²SCAN+rVV10 without spin–orbit coupling or phonons, as the bare bands' conductivity masses, averaged over each edge's carriers at 300 K", "program": "The DFT code and BoltzTraP2 26.3.1"}, "notes": ["A carrier's mass is the harmonic mean over directions.", "The distance to the next band is the least at one k-point, among the states within 0.1 eV of the edge.", "A density-of-states mass is that of one band with both spins which would hold as many carriers.", "The moments are held in their order, which a real crystal may have lost at 300 K. Another order, even of nearly the same energy, can halve or double a heavy mass.", "Values are capped at 50 mₑ. A heavier mass is only rough, and the interpolation's noise can make it far too light.", "In reality an actinide's 5f bands are much changed by spin–orbit coupling and by correlation, which are left out, so the figures for any edge that is made of them are only a rough guide.", "Coordinates of k are in the reciprocal axes of the conventional cell.", "The remaining notes are on the crystal's structure and ground state.", "A partly filled 5f shell has several states in r²SCAN, and a calculation can end in one that is up to 0.1 eV per atom above the lowest, with another gap and another ranking of the magnetic orders.", "The ground state's moments on neptunium and plutonium are the spins alone, without the orbital moments that spin–orbit coupling brings. The real moments on neptunium and plutonium, and their order, may be quite different, or they may vanish.", "r²SCAN puts the filled 5f levels of neptunium and plutonium too high and the empty ones too low, so the real gap may be much wider than r²SCAN's, as it was by 1.5 to 2 eV in our tests of three dioxides.", "r²SCAN+rVV10 can choose the wrong magnetic order, or give one to a crystal that really has none."], "caution": "Some of these results are doubtful; see the notes after them.", "values": {"electron_mass_mₑ": 17, "electron_masses_by_direction_mₑ": {"at 2° from c": 6.2, "at 11° from [110]": "over 50", "at 14° from [1−10]": "over 50"}, "electron_density_of_states_mass_mₑ": 10, "effective_density_of_conduction_states_at_300_K_per_cm3": 8.1e+20, "conduction_bottom_at": "zone-boundary point k = (0, 0, 0.5)", "distance_to_the_next_conduction_band_of_its_spin_eV": 0.0, "distance_to_the_conduction_bottom_of_the_other_spin_eV": 1.68, "hole_mass_mₑ": 13, "hole_masses_by_direction_mₑ": {"at 6° from c": 7.3, "at 13° from [110]": 14, "at 13° from [1−10]": "over 50"}, "hole_density_of_states_mass_mₑ": 5.3, "effective_density_of_valence_states_at_300_K_per_cm3": 3.1e+20, "valence_top_at": "Γ", "distance_to_the_next_valence_band_of_its_spin_eV": 0.05, "distance_to_the_valence_top_of_the_other_spin_eV": 1.74}, "structure": {"cell": {"a": 6.42, "b": 6.703, "c": 8.496, "alpha": 90.65, "beta": 90.98, "gamma": 92.12}, "sites": [["Li", "2i", 0.5001, 0.4991, 0.2501], ["Np", "1a", 0, 0, 0], ["Pu", "1b", 0, 0, 0.5], ["Br", "2i", 0.246, 0.8307, 0.2517], ["Br", "2i", 0.2477, 0.8355, 0.7496], ["Br", "2i", 0.2736, 0.344, 0.9949], ["Br", "2i", 0.2734, 0.3408, 0.4968]], "relaxed_in": "r²SCAN+rVV10", "starting_structure": "a calculated one from the Alexandria database"}, "ground_state": {"method": "r²SCAN+rVV10", "program": "dft", "energy_above_hull_meV_per_atom": 71, "magnetic_order": "ferromagnetic", "kind_of_order_is_decided_in_this_method": false}, "notes_on_the_results": {"notes": ["Electrons, whose edge lies at the zone-boundary point k = (0, 0, 0.5): 6.24 mₑ at 2° from c, 77 at 11° from [110] and 180 at 14° from [1−10], with a harmonic mean of 16.7. Their density-of-states mass, that of one band with both spins which would hold as many carriers as all their valleys do, is 10.1 mₑ. At the edge's own wavevector, the next band of its spin lies 0.20 eV higher. Among the states within 0.1 eV of the edge, that vertical distance falls to zero. The other spin's edge lies about 1.68 eV higher.", "Holes, whose edge lies at Γ: 7.31 mₑ at 6° from c, 14.0 at 13° from [110] and 63 at 13° from [1−10], with a harmonic mean of 13.4. Their density-of-states mass, that of one band with both spins which would hold as many carriers as all their valleys do, is 5.30 mₑ. At the edge's own wavevector, the next band of its spin lies 0.16 eV lower. Among the states within 0.1 eV of the edge, that vertical distance falls to about 0.05 eV. The other spin's edge lies about 1.74 eV lower.", "The gap of these bands, 0.76 eV, is well under HSE06's, 2.59, so their edges may be other states than the real ones, or have other shapes.", "The remaining notes are on the crystal's structure and ground state.", "The magnetic order is undecided, since the states that were compared may fill their orbitals differently."], "on_the_method": {"known_error": "We have no test on magnets or on bands as narrow as its electrons' and holes', whose masses depend strongly on the functional, and whose real carriers often hop as small polarons."}}, "run_times": {"this_property": ["r²SCAN+rVV10 single point with band energies, 4 runs (12 atoms, 108 k-points, spin-polarised): from 4.3 min (bands at 74 k-points) to 4.8 min (bands at 320 k-points) on 16 vCPUs (AMD EPYC), summing to 18 min.", "BoltzTraP2, band interpolation and Boltzmann transport (12 atoms, 8 bands, 338 irreducible k-points): 3 s on 4 vCPUs (AMD EPYC).", "Together these used 4.9 vCPU-hours."]}}